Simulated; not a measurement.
{"series": "Capture at the (+3/+2) level of B_Al in wurtzite AlN, alone and with a neighbouring defect", "what_changes": "the neighbour", "about": "These values are gathered from the members' own records, and the series may have further members that aren't given here. A pair of members is compared in the methods that have both. The methods disagree on it if two put it in opposite orders, each by more than any stated margin, and it's otherwise too close to tell if one is within that margin. Signs are counted likewise. A percentage is null where the mean size is within the margin. Agreement between methods doesn't show that they're right.", "quantities": [{"quantity": "the level above the valence band, in eV", "methods_and_checks": ["DFT, in supercells of 120 to 224 sites, with the screened hybrid HSE06, r²SCAN with 1/ε∞ of exact exchange (DD-r²SCAN), the middle-range hybrid HISS and plain r²SCAN. Each has its own band edges and its own curves, along the line between the two charges' minima. A small v is a vacancy. HSE06's levels passed their lab check, missing 55 measured ones, mostly in Si, Ge and GaN, by 0.13 eV on average (10% of the gap), while HISS's and r²SCAN's failed it. HSE06's differences within a host missed by 0.14 eV, nearly their own mean size, its only three in oxides were about 0.4 eV too shallow, and no gate oxide or silicon nitride was checked."], "members": [{"member": "B_Al–v_Al", "note": "+2 is never the stable charge. Its own record has further notes. It's outside the gap in r²SCAN. The search for starts, in HSE06 or r²SCAN, met a state well under its own lowest B_Al–v_Al(+3), at this charge or another, in which the host had rearranged further or another defect had formed. That state wasn't taken as a start. The search for starts, in HSE06 or r²SCAN, met a state well under its own lowest B_Al–v_Al(+2), at this charge or another, in which the host had rearranged further or another defect had formed. That state wasn't taken as a start.", "HSE06": 0.32, "DD-r²SCAN": 0.94, "HISS": 0.93, "r²SCAN": -0.32}, {"member": "B_Al–v_N", "HSE06": 1.35, "DD-r²SCAN": 1.8, "HISS": 1.85, "r²SCAN": 0.69}, {"member": "B_Al–C_N", "note": "Its own record has further notes. In B_Al–C_N(+2), C has left its site.", "HSE06": 0.98, "DD-r²SCAN": 1.38, "HISS": 1.42, "r²SCAN": 0.34}, {"member": "B_Al–N_i", "note": "It's outside the gap in r²SCAN.", "HSE06": 0.38, "DD-r²SCAN": 0.72, "HISS": 0.68}]}, {"quantity": "the mean of the two charges' relaxation energies, in eV", "methods_and_checks": ["DFT, in supercells of 120 to 224 sites, with the screened hybrid HSE06, r²SCAN with 1/ε∞ of exact exchange (DD-r²SCAN), the middle-range hybrid HISS and plain r²SCAN. Each has its own band edges and its own curves, along the line between the two charges' minima. A small v is a vacancy. These missed their lab check: 20 in HSE06, mostly in GaN, were too large by 0.17 eV on average (53% of their mean), as an offset and not a factor, though changes within a host were good to 28%."], "members": [{"member": "B_Al–v_Al", "note": "+2 is never the stable charge. Its own record has further notes."}, {"member": "B_Al–v_N", "HSE06": 1.32, "DD-r²SCAN": 1.36, "HISS": 1.4, "r²SCAN": 1.26}, {"member": "B_Al–C_N", "note": "Its own record has further notes. In B_Al–C_N(+2), C has left its site.", "HSE06": 1.24, "DD-r²SCAN": 1.32, "HISS": 1.38, "r²SCAN": 1.15}, {"member": "B_Al–N_i", "HSE06": 1.1, "DD-r²SCAN": 1.2, "HISS": 1.3, "r²SCAN": 0.92}], "agreement": {"margin": 0.03, "all methods": {"on_each_member's_sign": {"agree": 3, "disagree": 0}, "on_each_pair's_order": {"agree": 2, "disagree": 0, "too_close_to_tell": 1}}, "DD-r²SCAN against HSE06": {"on_each_member's_sign": {"agree": 3, "disagree": 0}, "on_each_pair's_order": {"agree": 3, "disagree": 0}, "mean_difference": 0.0733, "mean_absolute_difference_as_percent_of_the_mean_size": 6.0, "mean_absolute_difference_in_changes_between_members_as_percent_of_their_mean_size": 27.3}, "HISS against HSE06": {"on_each_member's_sign": {"agree": 3, "disagree": 0}, "on_each_pair's_order": {"agree": 2, "disagree": 0, "too_close_to_tell": 1}, "mean_difference": 0.14, "mean_absolute_difference_as_percent_of_the_mean_size": 11.5, "mean_absolute_difference_in_changes_between_members_as_percent_of_their_mean_size": 54.5}, "r²SCAN against HSE06": {"on_each_member's_sign": {"agree": 3, "disagree": 0}, "on_each_pair's_order": {"agree": 3, "disagree": 0}, "mean_difference": -0.11, "mean_absolute_difference_as_percent_of_the_mean_size": 9.0, "mean_absolute_difference_in_changes_between_members_as_percent_of_their_mean_size": 54.5}}}, {"quantity": "the classical barrier to capturing a hole, in eV, where the level is in the gap and the curves give one under 2.5", "methods_and_checks": ["DFT, in supercells of 120 to 224 sites, with the screened hybrid HSE06, r²SCAN with 1/ε∞ of exact exchange (DD-r²SCAN), the middle-range hybrid HISS and plain r²SCAN. Each has its own band edges and its own curves, along the line between the two charges' minima. A small v is a vacancy. These missed their lab check: half of 16 in HSE06 were 0.12 to 2.3 eV where the measured activation energy is under 0.09, so a high one doesn't show that the real capture is slow."], "members": [{"member": "B_Al–v_Al", "note": "+2 is never the stable charge. Its own record has further notes."}, {"member": "B_Al–v_N", "HSE06": 0.0, "DD-r²SCAN": 0.04, "HISS": 0.04, "r²SCAN": 0.07}, {"member": "B_Al–C_N", "note": "Its own record has further notes. In B_Al–C_N(+2), C has left its site.", "HSE06": 0.02, "DD-r²SCAN": 0.0, "HISS": 0.0}, {"member": "B_Al–N_i", "DD-r²SCAN": 0.04, "HISS": 0.07}]}]}